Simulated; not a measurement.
{"formula": "La3Mg2Pd4", "space_group": "C2/m", "property": "optical response and colour of a metal", "method": {"name": "r²SCAN", "program": "dft", "known_error": "In our tests on 21 metals, its reflectance near 633 nm missed the measured one by 4 percentage points in the median, but by 19 to 28 in copper, TiN and AuAl₂, and in an earlier test by 38 in VN."}, "notes": ["The spectrum is that of independent particles, without local fields or spin–orbit coupling. The free electrons' damping isn't calculated, but taken as 0.1 eV. The transitions between bands are smeared by 0.1 eV, and their lifetimes, which would smooth peaks and dips, are left out.", "A reflectance is a flat surface's at normal incidence, and the colour is that of its mirror reflection in daylight. They and ε are means over polarisations. The film is free-standing and has that mean ε, and the sunlight is AM1.5G. The sphere is far smaller than the wavelength, and a value for a range is a mean over photon energy. The dip is the lowest clear local minimum from 390 to 750 nm, and its place is only rough.", "r²SCAN misplaces the f levels of La, so the transitions from or to them are unreliable.", "The lowest plasmon is taken as the first energy at which ε₁ rises through zero with an ε₂ under 2, or under 5 if that zero is sharp. The strongest peak of energy loss can lie far higher. Over 8 eV ε₁ often grazes zero, so the plasmon can be many eV wide, and another zero could have counted. Its energy hasn't been tested against measurement."], "structure": {"cell": {"a": 12.352, "b": 4.237, "c": 9.174, "beta": 117.71}, "sites": [["La", "2a", 0, 0, 0], ["La", "4i", 0.3688, 0, 0.2918], ["Mg", "4i", 0.3228, 0, 0.6467], ["Pd", "4i", 0.0732, 0, 0.4171], ["Pd", "4i", 0.297, 0, 0.93]], "relaxed_in": "r²SCAN", "starting_structure": "a calculated one from the Alexandria database"}, "values": {"unscreened_plasma_energy_of_free_electrons_eV": 3.19, "least_unscreened_plasma_energy_over_polarisations_eV": 2.89, "polarisation_of_plasmon_and_onset": "in the direction in which the crystal conducts best", "lowest_plasmon_eV": 10.64, "interband_onset_eV": null, "reflectance_percent": {"450 nm": 43, "550 nm": 47, "633 nm": 53, "650 nm": 55}, "permittivity_at_633_nm": {"ε1": -3.7, "ε2": 12}, "dip_in_reflectance": {"wavelength_nm": 430, "reflectance_percent": 42}, "interband_ε2": {"0.5 eV": 69, "0.75 eV": 55, "1 eV": 39, "1.25 eV": 26, "1.5 eV": 18, "2 eV": 12, "3 eV": 11, "5 eV": 5.8}, "plasmonic_quality_−ε1/ε2_at_633_nm": 0.3, "colour_CIELAB": {"L*": 75, "a*": 2, "b*": 5, "C*": 6}, "sunlight_absorbed_by_an_opaque_piece_percent": 41, "daylight_through_a_10_nm_film_percent": 36, "width_of_hyperbolic_range_eV": 0.0, "absorption_of_a_small_sphere_in_water_um2_per_um3": {"400 to 700 nm": 21, "700 to 1350 nm": 6.2}, "mean_interband_ε2_from_800_to_2500_nm": 39}, "ground_state": {"method": "r²SCAN", "program": "dft", "energy_above_hull_meV_per_atom": 35, "magnetic_order": "none"}, "notes_on_the_results": {"notes": ["The free electrons' plasma energy is 3.19 eV (3.5 along b, 3.2 at 11° from c and 2.9 at 38° from a). The plasmon is given for light polarised in the direction in which the crystal conducts best. With the transitions between bands, the lowest plasmon lies at 10.64 eV, where that polarisation's ε₁ rises through zero and ε₂, with the free electrons' part, is 1.0.", "For light polarised in the direction in which the crystal conducts best, the ε₂ of the transitions between bands is already over 1 at 0.3 eV, the lowest energy that is looked at, so no onset is given. A clear window, in which it stays under 1 just above the plasmon, is looked for only where the plasmon lies under 5 eV.", "At 633 nm, depending on the polarisation, the reflectance runs from 50 to 55%, a contrast of 5 points.", "The absorption of a small sphere of it in water has no strong, clear peak between 0.5 and 5 eV, but rises to 84 μm² per μm³ by 5 eV. The sphere's plasmon needs ε₁ near −3.5 and a small ε₂.", "From 2.11 eV to 3.58 eV, ε₁ is negative for one polarisation and positive for another, and that is the widest of several such stretches. But to count as hyperbolic it has to be larger in size than ε₂ in both, and no such range is 0.05 eV wide. Within that stretch it comes nearest at 3.28 eV, where ε is −1.6 + 9.3i at 15° from a and 2.4 + 14i at 42° from c."]}, "run_times": {"this_property": ["r²SCAN single point with independent-particle optics (9 atoms, 288 k-points, 180 bands, k·p interpolation between the k-points): 7.2 min on 4 vCPUs (Intel Xeon)."]}}